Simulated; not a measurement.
{"formula": "BaMg2(AsO4)2", "space_group": "R-3", "property": "phonon spectrum", "method": {"name": "harmonic phonons by finite displacements in r²SCAN", "program": "The DFT code for the forces and phonopy 4.13 for the interpolation, with our own scripts for the force constants and sums", "known_error": "In our tests of r²SCAN on insulators without moments, the highest optical frequency at Γ, without any longitudinal shift, was typically 1.3% from the measured one (91 crystals) and the entropy at 298 K 1.2% (62), with nine in ten within about 6 and 4%, but one soft polar mode was 30% too low."}, "notes": ["The force constants are from frozen waves at 8 distinct wavevectors, on a superlattice that is at least 19 Å across.", "The LO–TO splitting is from Born charges and ε∞ found by perturbation theory with r²SCAN.", "The optical frequencies at Γ are without the shift of the longitudinal modes.", "The sums over the modes are given whether or not the crystal survives to each temperature, and leave out anharmonicity and thermal expansion.", "An instability between the calculated wavevectors could be missed, as could a weak one to a uniform strain.", "The Debye temperature is that of a Debye spectrum with the same mean frequency, and can lie far from the usual one, which rests on the sound waves.", "The dispersion's lines are in the reciprocal axes of the conventional cell, and run from Γ up to the wave that doubles the primitive cell. A point with * is interpolated, which is least sure for the lowest branches, and can make a real mode imaginary. At ζ = 0 the longitudinal modes have their shift for that direction.", "Wavevectors q are in the reciprocal axes of the conventional cell.", "The remaining notes are on the crystal's structure and ground state.", "The gap in r²SCAN is typically 20 to 30% too narrow, by our tests."], "structure": {"cell": {"a": 5.004, "c": 23.409}, "sites": [["Ba", "3a", 0, 0, 0], ["Mg", "6c", 0, 0, 0.1702], ["As", "6c", 0, 0, 0.4262], ["O", "6c", 0, 0, 0.3553], ["O", "18f", 0.0047, 0.3499, 0.2171]], "relaxed_in": "r²SCAN", "starting_structure": "a calculated one, made by putting other elements into a structure from the Materials Project or the Crystallography Open Database and relaxing it with the learned potential PET-OMat"}, "values": {"has_imaginary_modes": false, "highest_frequency_cm-1": 914, "optical_frequencies_at_gamma_cm-1": [78, 78, 85, 161, 161, 177, 177, 199, 210, 210, 222, 317, 322, 322, 348, 348, 389, 389, 394, 394, 399, 409, 427, 459, 459, 463, 466, 466, 773, 773, 798, 798, 798, 829, 872, 909], "highest_longitudinal_frequency_at_gamma_cm-1": 914, "frequencies_at_zone_boundary_cm-1": {"q = (0, 0, 3/2)": [59, 59, 59, 59, 59, 99, 142, 142, 181, 181, 203, 222, 227, 227, 322, 323, 323, 332, 332, 389, 389, 398, 404, 404, 411, 459, 459, 463, 464, 464, 510, 773, 773, 797, 797, 829, 832, 910, 913], "q = (1/2, 0, 1/2)": [61, 65, 86, 109, 114, 142, 175, 181, 181, 197, 198, 210, 217, 245, 264, 264, 280, 333, 340, 354, 378, 387, 402, 408, 416, 442, 452, 492, 493, 497, 498, 785, 791, 804, 815, 818, 861, 874, 882], "q = (0, 1/2, 1)": [61, 65, 85, 122, 130, 150, 158, 166, 177, 197, 197, 208, 217, 234, 256, 288, 290, 336, 338, 354, 377, 390, 401, 402, 413, 442, 452, 488, 492, 495, 506, 784, 791, 803, 814, 821, 859, 876, 881]}, "dispersion_cm-1": {"(ζ, 0, 0)": {"ζ = 0": [0, 0, 0, 78, 85, 95, 161, 161, 177, 188, 199, 210, 210, 222, 317, 322, 348, 348, 351, 389, 389, 394, 399, 401, 409, 427, 459, 463, 466, 466, 522, 773, 797, 797, 798, 829, 855, 872, 909], "ζ = 3/4": [48, 62, 73, 85, 99, 139, 155, 162, 184, 192, 197, 209, 225, 239, 290, 295, 302, 336, 345, 364, 376, 382, 400, 417, 435, 440, 455, 463, 477, 492, 512, 778, 791, 795, 807, 828, 842, 887, 899], "ζ = 3/2": [61, 65, 85, 122, 130, 150, 158, 166, 177, 197, 197, 208, 217, 234, 256, 288, 290, 336, 338, 354, 377, 390, 401, 402, 413, 442, 452, 488, 492, 495, 506, 784, 791, 803, 814, 821, 859, 876, 881]}, "(ζ, ζ, 0)": {"ζ = 0": [0, 0, 0, 78, 85, 95, 161, 161, 177, 188, 199, 210, 210, 222, 317, 322, 348, 348, 351, 389, 389, 394, 399, 401, 409, 427, 459, 463, 466, 466, 522, 773, 797, 797, 798, 829, 855, 872, 909], "ζ = 1/3*": [61, 78, 80, 115, 136, 143, 154, 169, 177, 186, 189, 190, 222, 237, 273, 289, 313, 315, 320, 334, 397, 400, 400, 407, 419, 427, 470, 474, 476, 505, 510, 785, 786, 806, 818, 841, 843, 873, 880], "ζ = 1/2": [61, 65, 85, 122, 130, 150, 158, 166, 177, 197, 197, 208, 217, 234, 256, 288, 290, 336, 338, 354, 377, 390, 401, 402, 413, 442, 452, 488, 492, 495, 506, 784, 791, 803, 814, 821, 859, 876, 881]}, "(0, 0, ζ)": {"ζ = 0": [0, 0, 0, 78, 78, 125, 161, 161, 177, 177, 199, 210, 210, 222, 322, 322, 322, 348, 348, 389, 389, 394, 394, 399, 410, 459, 459, 463, 466, 466, 510, 773, 773, 797, 797, 829, 832, 909, 914], "ζ = 3/4*": [33, 33, 36, 74, 74, 113, 150, 150, 180, 180, 202, 219, 219, 222, 322, 323, 323, 340, 340, 389, 389, 399, 400, 400, 411, 459, 459, 463, 465, 465, 510, 773, 773, 797, 797, 829, 832, 909, 913], "ζ = 3/2": [59, 59, 59, 59, 59, 99, 142, 142, 181, 181, 203, 222, 227, 227, 322, 323, 323, 332, 332, 389, 389, 398, 404, 404, 411, 459, 459, 463, 464, 464, 510, 773, 773, 797, 797, 829, 832, 910, 913]}}, "density_of_states": {"bin_width_cm-1": 50, "percent_of_modes": [1, 9, 6, 13, 7, 6, 8, 8, 9, 10, 3, 0, 0, 0, 0, 6, 8, 6, 1]}, "mean_frequency_cm-1": 397, "mean_frequency_by_element_cm-1": {"Ba": 76, "Mg": 339, "As": 335, "O": 467}, "debye_temperature_of_the_mean_frequency_K": 762, "widest_gap_cm-1": 247, "branch_groups": [{"branches": 14, "range_cm-1": [0, 249], "kinetic_energy_percent": {"O": 44, "As": 25, "Ba": 21}}, {"branches": 17, "range_cm-1": [256, 526], "kinetic_energy_percent": {"O": 65, "Mg": 28}}, {"branches": 6, "range_cm-1": [773, 862], "kinetic_energy_percent": {"O": 87, "As": 13}}, {"branches": 2, "range_cm-1": [871, 914], "kinetic_energy_percent": {"O": 82, "As": 18}}], "zero_point_energy_meV_per_atom": 73.8, "vibrational_free_energy_meV_per_atom": {"50 K": 74, "100 K": 72, "200 K": 63, "298 K": 47, "600 K": -37, "1000 K": -202}, "vibrational_entropy_J_per_K_mol_atoms": {"50 K": 1.5, "100 K": 5.0, "200 K": 12.5, "298 K": 19.0, "600 K": 33.4, "1000 K": 45.4}, "isochoric_heat_capacity_J_per_K_mol_atoms": {"50 K": 3.0, "100 K": 7.5, "200 K": 14.3, "298 K": 18.1, "600 K": 22.6, "1000 K": 24.0}, "isochoric_specific_heat_at_298_K_J_per_g_K": 0.508, "mean_on_site_force_constant_N_per_m": {"Ba": 59, "Mg": 184, "As": 806, "O": 265}, "rms_displacement_along_one_axis_at_298_K_Å": {"Ba": 0.107, "Mg": 0.079, "As": 0.069, "O": 0.091}, "rms_displacement_along_one_axis_at_0_K_Å": {"Ba": 0.042, "Mg": 0.05, "As": 0.034, "O": 0.057}, "rms_displacement_by_axis_at_298_K_Å": {"Ba": {"c": 0.114, "perpendicular to c": 0.104}, "Mg": {"c": 0.096, "perpendicular to c": 0.069}, "As": {"c": 0.078, "perpendicular to c": 0.064}, "O": {"c": 0.099, "perpendicular to c": 0.086}}}, "ground_state": {"method": "r²SCAN", "program": "dft", "energy_above_hull_meV_per_atom": 0, "magnetic_order": "none"}, "notes_on_the_results": {"notes": ["The zone's boundary is listed only where a wave doubles the cell. The softest mode there has 94% of its kinetic energy on Ba, and moves the atoms mostly perpendicular to c. Ba moves furthest."]}, "run_times": {"this_property": ["r²SCAN single point, 15 runs (13 atoms, 128 k-points): 16 to 33 s each on 4 vCPUs (AMD EPYC), summing to 7.0 min.", "r²SCAN single point, 28 runs (26 atoms, 64 k-points): 11 to 23 s each on 16 vCPUs (AMD EPYC), summing to 8.8 min.", "r²SCAN single point, 101 runs: from 8 s (26 atoms, 64 k-points) to 58 s (52 atoms, 32 k-points) on 16 vCPUs, summing to 52 min.", "r²SCAN DFPT permittivity and Born charges with their ground state (13 atoms, 64 k-points, further k-points of its own for the field's response): 11 s on 16 vCPUs (AMD EPYC).", "phonopy, phonon spectrum and thermal properties from given force constants (13 atoms): 6 s on 4 vCPUs (AMD EPYC).", "phonopy, phonon density of states from given force constants (13 atoms): 3 s on 4 vCPUs (AMD EPYC).", "phonopy, phonon dispersion from given force constants (13 atoms): 2 s on 4 vCPUs (AMD EPYC).", "Together these used 17 vCPU-hours."]}}